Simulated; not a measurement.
{"title": "Co-reactant's ligand exchange, on α-cristobalite SiO₂(101) with 4.9 single silanols per nm²: first HfCp(NMe₂)₃ binds at O–H and loses NMe₂ as HNMe₂; and in this step N₂H₄ replaces the grafted group's NMe₂ with NHNH₂, releasing HNMe₂", "sort": "co-reactant's ligand exchange", "process": "Steps of this sort occur in a co-reactant's half-cycle of atomic layer deposition. These molecules and this surface are one of many combinations that were calculated for comparison, and need not be a working process.", "equation": "O–Hf(C₅H₅)(NMe₂)₂* + N₂H₄ → O–Hf(C₅H₅)(NMe₂)(NHNH₂)* + HNMe₂", "notation": "A star marks what is bound to the surface. The atoms before a grafted atom count the surface's hydrogens that its ligands have taken, and it may be bonded to more. Cp is cyclopentadienyl and NMe₂ is dimethylamido.", "surface": "α-cristobalite SiO₂(101) with 4.9 single silanols per nm², carrying the product of O–H* + HfCp(NMe₂)₃ → O–Hf(C₅H₅)(NMe₂)₂* + HNMe₂. Its Hf atom is bonded to one O of the face's own", "molecules": ["HfCp(NMe₂)₃, (cyclopentadienyl)tris(dimethylamido)hafnium", "N₂H₄, hydrazine", "HNMe₂, dimethylamine"], "series": [{"series": "on several surfaces: first HfCp(NMe₂)₃ binds at X–H and loses NMe₂ as HNMe₂; and in this step N₂H₄ replaces the grafted group's NMe₂ with NHNH₂, releasing HNMe₂", "what_changes": "the surface", "here": "α-cristobalite SiO₂(101) with 4.9 single silanols per nm²"}, {"series": "on α-cristobalite SiO₂(101) with 4.9 single silanols per nm²: first M(C₅H₅)(NMe₂)₃ binds at O–H and loses NMe₂ as HNMe₂; and in this step N₂H₄ replaces the grafted group's NMe₂ with NHNH₂, releasing HNMe₂", "what_changes": "the central atom M", "here": "Hf"}, {"series": "on α-cristobalite SiO₂(101) with 4.9 single silanols per nm²: first a precursor of Hf binds at O–H and loses NMe₂ as HNMe₂; and in this step N₂H₄ replaces the grafted group's NMe₂ with NHNH₂, releasing HNMe₂", "what_changes": "the rest of the precursor", "here": "HfCp(NMe₂)₃"}, {"series": "on α-cristobalite SiO₂(101) with 4.9 single silanols per nm²: first HfCp(NMe₂)₃ binds at O–H and loses NMe₂ as HNMe₂; and in this step HY replaces the grafted group's NMe₂ with Y, releasing HNMe₂", "what_changes": "the molecule HY", "here": "N₂H₄"}], "method": {"slab": "The slab was cut from the bulk crystal, with two sheets of tetrahedra. Its lowest layers are held at the bulk's places, and their cut bonds are capped with H. Its top was annealed with the learned potential PET-MAD-S 1.6, and r²SCAN+rVV10 then chose among several forms. The cell has r²SCAN+rVV10's own lattice constants. For this record DFT relaxed all but the 40 held atoms of the slab's 140 (HfSi₃₂C₉H₃₂N₂O₆₄), in a periodic cell of 12.86 by 12.86 Å at 99° (1.63 nm²) that is 27.5 Å high.", "dft": "Plane-wave PAW DFT in our DFT code, with a cutoff of 540 eV (around which the plane waves fade out), the Γ point alone, Gaussian smearing of 0.01 eV and a dipole correction. Each gas is one molecule in a box, at the same cutoff. Structures were converged on r²SCAN+rVV10's own forces, to 0.03 eV/Å unless a doubt says otherwise, by our optimiser, in which a learned potential only chooses the next point. Each energy is then a single point with a search for lower electronic states, magnetic ones included. The values in HSE06-D3(BJ), rev-vdW-DF2, RPBE and ωB97M-V are such single points on r²SCAN+rVV10's structures, and not those methods' own minima or saddles. RPBE has no dispersion term, so can put a state that dispersion binds, as it does a large adsorbed molecule, far too high.", "search": "Paths were searched with the potential PET-MAD (PET-MAD-S 1.6, learned from r²SCAN without spin), with D3(BJ) added. From 6 choices of reacting atoms it relaxed 414 poses with the bonds half made, tried to climb from 53 of them to saddles, and drove the bonds from 30 other starts, and found 30 paths, repeats included. The choices were of these sorts: at the grafted Hf, with the molecule's hydrogen going straight to the NMe₂; at the grafted Hf, with the molecule's proton passed on by an OH bonded to one Si. A second learned potential made 177 further searches for saddles and relaxed 200 poses of the adsorbed gas. The path that is given began as the second potential's proposal. 6 of the lowest paths were then tried in DFT. The record gives one that runs downhill from the gas if there is one, and otherwise the lowest, preferring those without side reactions. Each saddle has a negative curvature in DFT, and was followed down on both sides. A lower path, or another reaction altogether, may exist. Any barrier between the gas and the path's start wasn't searched for in DFT.", "zero_point_terms": "They are harmonic, from the vibrations of 19 atoms at and around the reacting bonds, with all the others held. Each is for r²SCAN+rVV10's own states, and needn't suit a method whose value is between others.", "warnings": "The optimiser's points go through the program's interface for dynamics, which can warn of a trajectory's energy whenever the search jumps to an unrelated structure. A real change of electronic state at a given structure shows against its single point, and is then listed as a doubt."}, "known_errors": ["This sort of step missed our check against measurements. Against 4 measured apparent activation energies, of silanes with silica's OH and of water with Al–CH₃, with zero-point terms added, r²SCAN+rVV10 was off by 0.27 eV on average (31% of their mean size), and too low in 2. On the same structures the error was 0.26 eV (30%) in HSE06-D3(BJ), 0.28 eV (33%) in rev-vdW-DF2, 0.48 eV (56%) in RPBE. Of 5 differences over 0.3 eV between those cases, r²SCAN+rVV10 had the right sign in 3, and was off by 0.45 eV (55%) on average. One reference was measured in supercritical CO₂, and one is our slope through two measured rates. No barrier of a metal precursor, or on a nitride, was checked. As a rough test of energies, one molecule's ligand exchanges in r²SCAN+rVV10 released this share of a whole cycle's measured heat, which includes the film's condensation: 72% for Al₂O₃.", "In 97 random steps of this kind, searched with one potential, a second search with twice the tries found a path more than 0.1 eV lower, or one with no barrier, in 16, where barriers averaged 0.9 eV. Three slower ones hadn't ended, and neither search can find a mechanism that wasn't among its routes.", "On our structures, mostly of non-metals, VASP's single points repeated 133 of r²SCAN+rVV10's barriers to 0.008 eV on average (1% of their mean size), and 159 reaction energies to 0.012 eV (1%). A finer k-mesh moved such values by under 0.01 eV on average (under 1%), and by 0.17 eV at most.", "Energies are electronic ones, extrapolated to no smearing, with no zero-point, thermal or entropy terms and no spin–orbit coupling. They hold for this slab and coverage, and the slab's size wasn't varied for this case."], "doubts": ["Some of these results are doubtful; see the notes after them."], "reacting_bonds": {"site_and_mechanism": "at the grafted Hf, with the molecule's proton passed on by an OH bonded to one Si", "bonds_to_form": ["Hf112–N141", "H143–O104", "H108–N124"], "bonds_to_break": ["N141–H143", "O104–H108"], "bonds_free_to_break_or_stay": ["Hf112–N124"]}, "outcome": "Two saddles were found on the path.", "values": [{"quantity": "barrier", "definition": "The energy of saddle 1 less that of the adsorbed complex. It's the path's largest rise from a minimum to a later saddle. The path itself starts 0.22 eV above the latter, and no barrier between those two was calculated.", "eV": null}, {"quantity": "saddle's energy from the gas", "definition": "The energy of saddle 1 less that of the reactants apart. It's negative where the saddle lies below the gas's level.", "eV": null}, {"quantity": "reverse barrier", "definition": "The energy of saddle 1 less that of the path's end. It's the largest such rise on the way back from the path's end.", "eV": null}, {"quantity": "adsorption energy", "definition": "The energy of the adsorbed complex less that of the reactants apart. It's negative where the gas binds, before it reacts. Only places near the reacting sites were searched.", "eV": {"r²SCAN+rVV10": -0.92, "HSE06-D3(BJ)": -0.88, "rev-vdW-DF2": -0.87, "RPBE": -0.32, "ωB97M-V": -0.82}, "agreement": "The slab's 4 methods with dispersion agree on the sign, and span 0.10 eV, or 11% of r²SCAN+rVV10's value. RPBE, without dispersion, has the same sign as r²SCAN+rVV10.", "zero_point_term_to_add_eV": {"r²SCAN+rVV10": 0.1}}, {"quantity": "reaction energy", "definition": "The energy of the products apart less that of the reactants apart. It's negative where the step releases energy. The surface after was relaxed from this path's end, and may not be in its lowest form.", "eV": {"r²SCAN+rVV10": -0.45, "HSE06-D3(BJ)": -0.45, "rev-vdW-DF2": -0.42, "RPBE": -0.48, "ωB97M-V": -0.41}, "agreement": "The slab's 4 methods with dispersion agree on the sign, and span 0.04 eV, or 9% of r²SCAN+rVV10's value. RPBE, without dispersion, has the same sign as r²SCAN+rVV10.", "zero_point_term_to_add_eV": {"r²SCAN+rVV10": 0.03}}, {"quantity": "reaction energy before anything leaves", "definition": "The energy of the path's end less that of the reactants apart.", "eV": {"r²SCAN+rVV10": -0.64, "HSE06-D3(BJ)": -0.53, "rev-vdW-DF2": -0.49, "RPBE": 0.31, "ωB97M-V": -0.61}, "agreement": "The slab's 4 methods with dispersion agree on the sign, and span 0.15 eV, or 23% of r²SCAN+rVV10's value. RPBE, without dispersion, has the opposite sign to r²SCAN+rVV10.", "zero_point_term_to_add_eV": {"r²SCAN+rVV10": 0.11}}, {"quantity": "desorption energy of what leaves", "definition": "The energy of the products apart less that of the path's end. It includes the surface's relaxation afterwards, and no barrier to it was searched for.", "eV": {"r²SCAN+rVV10": 0.2, "HSE06-D3(BJ)": 0.09, "rev-vdW-DF2": 0.06, "RPBE": -0.8, "ωB97M-V": 0.2}, "agreement": "The slab's 4 methods with dispersion agree on the sign, and span 0.14 eV, or 70% of r²SCAN+rVV10's value. RPBE, without dispersion, has the opposite sign to r²SCAN+rVV10.", "zero_point_term_to_add_eV": {"r²SCAN+rVV10": -0.08}}], "notes": ["Where two minima follow each other on the path, the saddle between them wasn't located. They can differ in conformation or in bonding.", "A separate search over sites and conformers found no product of this equation alone that lies more than 0.05 eV below this path's.", "No rate is given, since the barrier or the vibrations that were calculated don't support one."], "states": {"about": "All of these are r²SCAN+rVV10's, unless a key names another method. An atom's number is its place in the cell, and a bonded neighbour is any atom within about 1.3 times the sum of the covalent radii, which at a saddle can be a mere contact. Energies count from the surface before the step, with any arriving gas far away. An imaginary wavenumber is from DFT's curvature along a direction that the optimiser's model gave, so its size is a lower limit. Stiff vibrations are the harmonic ones above 1300 cm⁻¹, of the atoms around the reacting bonds alone. A slab's gap and edges are those of the whole thin slab at its k-points, surface states and underside included, so they aren't the material's own. Where a molecule has no bound empty level, its LUMO is a state of its box. The dipole is the whole cell's, and is positive where its positive end is on top.", "in_order": [{"state": "the surface before the step", "is": "a minimum", "lengths_Å": {"H108–N124": 4.72, "O104–H108": 0.97, "Hf112–N124": 2.1}, "bonded_neighbours_Å": {"O104": "H108 0.97, Si81 1.63", "H108": "O104 0.97", "Hf112": "O98 1.98, N133 2.01, N124 2.10, C114 2.48, C113 2.48, C117 2.50, C115 2.51, C116 2.52, C134 2.80", "N124": "C123 1.46, C125 1.46, Hf112 2.10"}, "bader_charges_e": {"O104": -1.45, "H108": 0.62, "Hf112": 2.42, "N124": -1.26}, "gap_eV": {"r²SCAN+rVV10": 4.27, "HSE06-D3(BJ)": 5.05}, "band_edges_from_the_vacuum_eV": {"r²SCAN+rVV10": {"highest_filled": -5.33, "lowest_empty": -1.06}, "HSE06-D3(BJ)": {"highest_filled": -5.92, "lowest_empty": -0.87}}, "dipole_e_Å": 0.47}, {"state": "the arriving gas", "is": "a molecule of N₂H₄", "lengths_Å": {"N141–H143": 1.02}, "stiff_vibrations_per_cm": [1304, 1337, 1673, 1687, 3441, 3454, 3547, 3553], "bonded_neighbours_Å": {"N141": "H144 1.01, H143 1.02, N142 1.43", "H143": "N141 1.02"}, "bader_charges_e": {"N141": -0.69, "H143": 0.33}, "homo_lumo_gap_eV": {"r²SCAN+rVV10": 5.77, "HSE06-D3(BJ)": 6.32}}, {"state": "the adsorbed complex", "is": "a minimum off the path, the lowest that was found with the gas whole, which may lie at another site", "energy_eV": -0.92, "lengths_Å": {"N141–H143": 1.02, "N141–H111": 1.53, "H143–O105": 2.03}, "bonded_neighbours_Å": {"O105": "H109 1.02, Si82 1.60", "H111": "O107 1.05", "N141": "H144 1.01, H143 1.02, N142 1.44", "H143": "N141 1.02"}, "bader_charges_e": {"O105": -1.52, "H111": 0.63, "N141": -0.76, "H143": 0.43, "sum over the atoms from the gas": 0.09}, "gap_eV": {"r²SCAN+rVV10": 4.26, "HSE06-D3(BJ)": 5.01}, "dipole_e_Å": 0.55}, {"state": "the path's start", "is": "a minimum", "energy_eV": -0.7, "lengths_Å": {"Hf112–N141": 4.83, "H143–O104": 3.51, "H108–N124": 1.71, "N141–H143": 1.02, "O104–H108": 1.0, "Hf112–N124": 2.08}}, {"state": "saddle 1", "is": "a saddle", "energy_eV": 0.46, "lengths_Å": {"Hf112–N141": 3.12, "H143–O104": 2.1, "H108–N124": 1.7, "N141–H143": 1.02, "O104–H108": 1.01, "Hf112–N124": 2.13}, "angles_deg": {"H143–N141–Hf112": 110, "N124–Hf112–N141": 66, "N141–H143–O104": 132, "H108–O104–H143": 72, "O104–H108–N124": 174, "Hf112–N124–H108": 103}, "imaginary_wavenumber_per_cm": 43, "bonded_neighbours_Å": {"O104": "H108 1.01, Si81 1.60", "H108": "O104 1.01", "Hf112": "O98 1.98, N133 2.04, N124 2.13, C115 2.51, C114 2.52, C116 2.53, C113 2.58, C117 2.59, C123 2.79", "N124": "C125 1.45, C123 1.45, Hf112 2.13", "N141": "H144 1.01, H143 1.02, N142 1.44", "H143": "N141 1.02"}, "bader_charges_e": {"O104": -1.52, "H108": 0.63, "Hf112": 2.44, "N124": -1.23, "N141": -0.76, "H143": 0.39}, "gap_eV": {"r²SCAN+rVV10": 3.68, "HSE06-D3(BJ)": 4.45}, "dipole_e_Å": 0.56}, {"state": "intermediate 1", "is": "a minimum", "energy_eV": -0.5, "lengths_Å": {"Hf112–N141": 2.33, "H143–O104": 1.64, "H108–N124": 1.06, "N141–H143": 1.05, "O104–H108": 1.6, "Hf112–N124": 2.35}}, {"state": "intermediate 2", "is": "a minimum", "energy_eV": -0.6, "lengths_Å": {"Hf112–N141": 2.27, "H143–O104": 1.33, "H108–N124": 1.04, "N141–H143": 1.16, "O104–H108": 3.65, "Hf112–N124": 2.35}}, {"state": "saddle 2", "is": "a saddle", "energy_eV": -0.6, "lengths_Å": {"Hf112–N141": 2.25, "H143–O104": 1.25, "H108–N124": 1.04, "N141–H143": 1.22, "O104–H108": 3.66, "Hf112–N124": 2.35}, "angles_deg": {"H143–N141–Hf112": 114, "N124–Hf112–N141": 72, "N141–H143–O104": 167, "H108–O104–H143": 40, "O104–H108–N124": 96, "Hf112–N124–H108": 97}, "imaginary_wavenumber_per_cm": 156, "bonded_neighbours_Å": {"O104": "H143 1.25, Si81 1.57", "H108": "N124 1.04", "Hf112": "O98 1.99, N133 2.07, N141 2.25, N124 2.35, C117 2.49, C116 2.51, C113 2.53, C115 2.54, C114 2.57, C134 2.86", "N124": "H108 1.04, C123 1.47, C125 1.48, Hf112 2.35", "N141": "H144 1.02, H143 1.22, N142 1.45, Hf112 2.25", "H143": "N141 1.22, O104 1.25"}, "bader_charges_e": {"O104": -1.56, "H108": 0.45, "Hf112": 2.46, "N124": -1.15, "N141": -0.91, "H143": 0.57}, "gap_eV": {"r²SCAN+rVV10": 3.66, "HSE06-D3(BJ)": 4.61}, "dipole_e_Å": 1.03}, {"state": "the path's end", "is": "a minimum", "energy_eV": -0.64, "lengths_Å": {"Hf112–N141": 2.17, "H143–O104": 1.04, "H108–N124": 1.04, "N141–H143": 1.56, "O104–H108": 3.84, "Hf112–N124": 2.38}, "bonded_neighbours_Å": {"O104": "H143 1.04, Si81 1.59", "H108": "N124 1.04", "Hf112": "O98 2.00, N133 2.09, N141 2.17, N124 2.38, C117 2.51, C116 2.52, C113 2.54, C115 2.54, C114 2.57", "N124": "H108 1.04, C123 1.47, C125 1.48, Hf112 2.38", "N141": "H144 1.02, N142 1.45, Hf112 2.17", "H143": "O104 1.04"}, "bader_charges_e": {"O104": -1.52, "H108": 0.45, "Hf112": 2.47, "N124": -1.15, "N141": -0.92, "H143": 0.62}, "gap_eV": {"r²SCAN+rVV10": 3.63, "HSE06-D3(BJ)": 4.58}, "dipole_e_Å": 0.84}, {"state": "the surface after the step", "is": "a minimum", "lengths_Å": {"Hf112–N141": 2.07, "H143–O104": 1.0, "N141–H143": 1.69}, "stiff_vibrations_per_cm": [1362, 1648, 2975, 3422, 3471, 3520], "bonded_neighbours_Å": {"O104": "H143 1.00, Si81 1.61", "Hf112": "O98 1.97, N141 2.07, N133 2.09, N142 2.31, C117 2.49, C113 2.50, C116 2.51, C114 2.53, C115 2.53", "N141": "H144 1.02, N142 1.44, Hf112 2.07", "H143": "O104 1.00"}, "bader_charges_e": {"O104": -1.5, "Hf112": 2.44, "N141": -0.9, "H143": 0.62}, "gap_eV": {"r²SCAN+rVV10": 4.29, "HSE06-D3(BJ)": 5.03}, "band_edges_from_the_vacuum_eV": {"r²SCAN+rVV10": {"highest_filled": -5.14, "lowest_empty": -0.86}, "HSE06-D3(BJ)": {"highest_filled": -5.75, "lowest_empty": -0.72}}, "dipole_e_Å": 0.81, "other_bonds_since_the_reactants": "Hf112–N142 formed"}, {"state": "the leaving gas", "is": "a molecule of C₂H₇N", "lengths_Å": {"H108–N124": 1.01}, "bonded_neighbours_Å": {"H108": "N124 1.01", "N124": "H108 1.01, C123 1.45, C125 1.45"}, "bader_charges_e": {"H108": 0.34, "N124": -1.03}, "homo_lumo_gap_eV": {"r²SCAN+rVV10": 5.15, "HSE06-D3(BJ)": 5.61}}]}, "structures": {"about": "Positions in Å of the reacting groups and the atoms that hold them, with the vacuum along +z. The slab is periodic in its plane, so two bonded atoms may be printed a cell apart. The minima and saddles are r²SCAN+rVV10's.", "the path's start": "Si81 5.14 12.25 12.77; O104 5.03 11.48 14.19; H108 4.51 11.86 14.95; Hf112 1.93 11.42 15.73; C123 4.56 12.54 17.29; N124 3.59 12.57 16.20; C125 3.61 13.90 15.57; H126 4.63 11.55 17.73; H127 5.56 12.82 16.93; H128 4.28 13.26 18.08; H129 4.63 14.17 15.27; H130 3.01 13.90 14.66; H131 3.23 14.68 16.24; N141 6.40 9.65 16.15; N142 6.39 8.24 15.88; H143 7.36 9.96 16.32; H144 6.09 10.12 15.31; H145 6.23 7.75 16.75; H146 7.29 7.95 15.49", "saddle 1": "Si81 5.10 12.35 12.83; O104 4.95 11.61 14.24; H108 4.22 11.76 14.93; Hf112 1.65 10.61 15.98; C123 3.50 12.00 17.54; N124 3.10 12.16 16.15; C125 3.21 13.54 15.76; H126 3.19 11.01 17.94; H127 4.59 12.04 17.68; H128 3.04 12.75 18.19; H129 4.23 13.92 15.88; H130 2.97 13.64 14.70; H131 2.56 14.20 16.37; N141 4.57 9.56 16.22; N142 5.11 9.03 17.44; H143 5.22 10.21 15.77; H144 4.49 8.78 15.57; H145 5.07 9.77 18.13; H146 6.09 8.79 17.33", "saddle 2": "Si81 5.14 12.27 12.90; O104 4.99 11.65 14.34; H108 3.45 10.50 17.46; Hf112 1.33 10.80 15.86; C123 2.40 11.35 18.99; N124 2.83 11.33 17.58; C125 3.71 12.47 17.25; H126 2.00 10.38 19.27; H127 3.25 11.57 19.65; H128 1.63 12.10 19.15; H129 4.51 12.56 18.00; H130 4.17 12.32 16.28; H131 3.15 13.40 17.23; N141 3.36 10.06 15.26; N142 4.28 9.48 16.23; H143 4.06 10.91 14.74; H144 3.27 9.41 14.48; H145 5.22 9.76 15.92; H146 4.25 8.47 16.14", "the path's end": "Si81 5.15 12.27 12.86; O104 5.07 11.69 14.34; H108 3.35 10.42 17.54; Hf112 1.32 10.80 15.85; C123 2.30 11.29 19.06; N124 2.77 11.27 17.67; C125 3.73 12.37 17.42; H126 1.79 10.35 19.29; H127 3.14 11.41 19.76; H128 1.60 12.10 19.22; H129 4.51 12.38 18.19; H130 4.21 12.22 16.45; H131 3.24 13.33 17.41; N141 3.30 10.08 15.33; N142 4.19 9.44 16.27; H143 4.26 11.12 14.67; H144 3.26 9.50 14.48; H145 5.14 9.66 16.00; H146 4.10 8.43 16.19"}, "notes_on_the_results": {"doubts": ["Another proposed path, which might be lower, came to nothing in DFT. The path has a hump, beyond which no minimum was found."]}, "run_times": ["search for the lowest product with the learned potential PET-MAD and D3(BJ), 2 runs (146 to 150 atoms): 647 to 1,307 s each on 16 vCPUs (AMD EPYC, Intel Xeon).", "first guesses at the step's saddles with the learned potential PET-MAD and D3(BJ), 3 runs (146 to 150 atoms): 430 to 1,076 s each on 16 vCPUs (AMD EPYC, Intel Xeon).", "relaxations with a learned potential, and not DFT, 4 runs (136 to 146 atoms): 22 to 47 s each on one shared H100.", "checks of the proposed structures with the learned potential PET-MAD and D3(BJ), 4 runs (146 to 150 atoms): 74 to 678 s each on 8 vCPUs (AMD EPYC, Intel Xeon).", "r²SCAN+rVV10 relaxation in our DFT code, with the learned potential PET-MAD choosing the steps, 22 runs (112 to 146 atoms): 32 to 575 s each on 16 vCPUs (AMD EPYC, AMD EPYC 9755, Intel Xeon).", "r²SCAN+rVV10 single point in our DFT code, with a search for lower electronic states, 28 runs (112 to 146 atoms): 43 to 309 s each on 16 vCPUs (AMD EPYC, AMD EPYC 9755, Intel Xeon, Intel Xeon 6975P-C).", "r²SCAN+rVV10 relaxation of a molecule in our DFT code, with the learned potential PET-MAD choosing the steps (38 atoms): 103 s on 16 vCPUs (AMD EPYC).", "r²SCAN+rVV10 single point of a molecule in our DFT code, with a search for lower electronic states (38 atoms): 48 s on 16 vCPUs (AMD EPYC).", "search for the step's paths with the learned potential PET-MAD and D3(BJ), 2 runs (146 atoms): 9,646 to 17,365 s each on 16 vCPUs (AMD EPYC).", "searches for saddles and their ends with a learned potential, and not DFT, 6 runs (146 atoms): 18 to 488 s each on one shared H100.", "turning groups about their bonds, with no energies, 2 runs: 4 s each on 4 vCPUs (AMD EPYC).", "r²SCAN+rVV10 relaxation of a molecule in our DFT code, with the learned potential PET-MAD choosing the steps, 5 runs (6 to 10 atoms): 19 to 88 s each on 8 vCPUs (AMD EPYC, AMD EPYC 9755, Intel Xeon).", "r²SCAN+rVV10 single point of a molecule in our DFT code, with a search for lower electronic states, 5 runs (6 to 10 atoms): 15 to 37 s each on 8 vCPUs (AMD EPYC, AMD EPYC 9755, Intel Xeon).", "r²SCAN+rVV10 search for saddles and their ends in our DFT code, with the learned potential PET-MAD choosing the steps, 2 runs (146 atoms): 9,107 to 21,698 s each on 16 vCPUs (AMD EPYC, Intel Xeon).", "rev-vdW-DF2 single point in our DFT code, with a search for lower electronic states, 4 runs (136 to 146 atoms): 45 to 71 s each on 16 vCPUs (AMD EPYC, Intel Xeon).", "RPBE single point in our DFT code, with a search for lower electronic states, 4 runs (136 to 146 atoms): 42 to 136 s each on 16 vCPUs (AMD EPYC, Intel Xeon).", "HSE06-D3(BJ) single point in our DFT code, with a search for lower electronic states, 3 runs (136 to 146 atoms): 252 to 375 s each on 16 vCPUs (AMD EPYC, Intel Xeon 6975P-C).", "ωB97M-V single point in our DFT code, with a search for lower electronic states, 3 runs (136 to 146 atoms): 669 to 1,916 s each on 16 vCPUs (AMD EPYC, Intel Xeon).", "rev-vdW-DF2 single point of a molecule in our DFT code, with a search for lower electronic states, 3 runs (6 to 10 atoms): 15 to 25 s each on 8 vCPUs (AMD EPYC, AMD EPYC 9755).", "RPBE single point of a molecule in our DFT code, with a search for lower electronic states, 3 runs (6 to 10 atoms): 8 to 17 s each on 8 vCPUs (AMD EPYC, AMD EPYC 9755).", "HSE06-D3(BJ) single point of a molecule in our DFT code, with a search for lower electronic states, 3 runs (6 to 10 atoms): 19 to 30 s each on 8 vCPUs (AMD EPYC, AMD EPYC 9755).", "ωB97M-V single point of a molecule in our DFT code, with a search for lower electronic states, 3 runs (6 to 10 atoms): 45 to 89 s each on 8 vCPUs (AMD EPYC, AMD EPYC 9755).", "HSE06-D3(BJ) single point in our DFT code, with a search for lower electronic states (140 atoms): 14 s on one H200.", "ωB97M-V single point in our DFT code, with a search for lower electronic states (140 atoms): 30 s on one H200.", "r²SCAN+rVV10 force constants by finite differences in our DFT code, 9 runs (136 to 146 atoms): 352 to 2,450 s each on 16 vCPUs (AMD EPYC, Intel Xeon, Intel Xeon 6975P-C).", "r²SCAN+rVV10 force constants by finite differences in our DFT code, 3 runs (6 to 10 atoms): 100 to 339 s each on 8 vCPUs (AMD EPYC, AMD EPYC 9755).", "rev-vdW-DF2 single points on 5 structures in our DFT code, with a search for lower electronic states (146 atoms): 552 s on 16 vCPUs (Intel Xeon).", "RPBE single points on 5 structures in our DFT code, with a search for lower electronic states (146 atoms): 391 s on 16 vCPUs (Intel Xeon Platinum 8375C).", "HSE06-D3(BJ) single points on 5 structures in our DFT code, with a search for lower electronic states (146 atoms): 74 s on one H100.", "ωB97M-V single points on 5 structures in our DFT code, with a search for lower electronic states (146 atoms): 159 s on one H100."]}